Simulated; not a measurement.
{"formula": "MgCdGe2P4", "space_group": "I-4", "property": "surface energy and band edges", "of": {"face": "(1 0 1)", "terminations": ["half a plane of P, with Cd at 0.64 Å beneath it as cut", "half a plane of P, with Mg at 0.63 Å beneath it as cut"]}, "method": {"name": "r²SCAN on a slab, with HSE06 for the band edges that are marked so", "program": "dft", "known_error": "In our tests on ten faces, ionisation energies were on average 0.4 eV off in HSE06 and 0.8 in r²SCAN, and up to 1.1 and 1.7 too low (MgO), and seven faces' affinities 0.3 and 0.4 eV off on average, and up to 0.9 and 1.2; the surface energy is untested."}, "notes": ["The band edges are the crystal's own, and leave out the face's states in the gap, which either side may hold.", "The cut leaves half of one plane on each side, and a face that ends in a whole plane can have very different values.", "The cut breaks 4.3 Cd–P (2.57 Å), 4.3 Mg–P (2.53 Å) and 2.9 Ge–P (2.33 Å) bonds per nm², for the two new faces together.", "The slab's two sides differ, so its energy and stress are their means, and any pair of numbers is in the order of the terminations.", "The slab is bare and stoichiometric. A learned potential (PET-OMat) chose its cut and starting positions, from which r²SCAN relaxed it, with its middle held. A reconstruction may have been missed.", "The remaining notes are on the crystal's structure and ground state.", "The gap in r²SCAN is typically 20 to 30% too narrow, by our tests."], "caution": "Some of these results are doubtful; see the notes after them.", "structure": {"cell": {"a": 5.76, "c": 10.725}, "sites": [["Mg", "2a", 0, 0, 0], ["Cd", "2c", 0, 0.5, 0.25], ["Ge", "2b", 0, 0, 0.5], ["Ge", "2d", 0, 0.5, 0.75], ["P", "8g", 0.218, 0.2529, 0.6233]], "relaxed_in": "r²SCAN", "starting_structure": "a calculated one from the Open Quantum Materials Database", "slab": {"atoms": 64, "thickness_A": 20.3, "surface_cell": {"a": 6.73, "b": 10.57, "gamma": 99.8}}}, "values": {"mean_surface_energy_J_per_m2": 0.86, "ionisation_energy_eV": [5.06, 4.92], "electron_affinity_eV": [3.3, 3.16], "ionisation_energy_hse06_eV": [5.25, 5.17], "electron_affinity_hse06_eV": [3.07, 2.99], "empty_surface_states_below_conduction_bottom_eV": 1.04, "mean_tensile_surface_stress_averaged_over_directions_N_per_m": 2.4, "outer_atoms_move_out_from_slab_middle_A": [{"P": -0.34}, {"P": -0.37}]}, "ground_state": {"method": "r²SCAN", "program": "dft", "energy_above_hull_meV_per_atom": 0, "magnetic_order": "none"}, "notes_on_the_results": {"notes": ["Relaxing forms new P–P bonds of 2.26 Å.", "It moves P atoms by up to 1.2 Å, so the values are of a face that has rearranged, and may no longer end as it was cut."]}, "run_times": {"this_property": ["The learned potential PET-OMat, first guess at the structure, which DFT may not use (8 atoms): 9 s on 4 vCPUs (Intel Xeon).", "The learned potential PET-OMat, screening and relaxations of candidate slabs, 3 runs (at most 128 atoms): from 72 s (1 face) to 6.4 min (14 faces) on 16 vCPUs (AMD EPYC), summing to 9.1 min.", "r²SCAN single point, 25 runs: from 14 s (16 atoms, 105 k-points) to 3.6 min (64 atoms, 54 k-points, cell with vacuum) on 16 vCPUs (AMD EPYC), summing to 21 min.", "r²SCAN single point, 10 runs: from 10 s (8 atoms, 60 k-points) to 44 s (16 atoms, 105 k-points) on 4 vCPUs, summing to 3.8 min.", "r²SCAN relaxation in a fixed cell, 7 runs (cell with vacuum): from 16 s (24 atoms, 9 k-points, 6 steps) to 2.0 min (64 atoms, 12 k-points, 7 steps) on 16 vCPUs (AMD EPYC), summing to 6.1 min.", "r²SCAN relaxation in a fixed cell (48 atoms, 6 k-points, cell with vacuum, 7 steps): 2.8 min on 4 vCPUs (Intel Xeon 6975P-C).", "r²SCAN single point with band energies, 4 runs (cell with vacuum): from 44 s (40 atoms, 9 k-points, bands at 20 k-points) to 2.4 min (64 atoms, 15 k-points, bands at 22 k-points) on 16 vCPUs (AMD EPYC), summing to 6.8 min.", "r²SCAN single point with band energies (8 atoms, 4×4×4 k-mesh, bands at 1 k-point): 6 s on 4 vCPUs (AMD EPYC).", "HSE06 single point with band energies (8 atoms, 4×4×4 k-mesh, bands at 2 k-points): 26 s on 16 vCPUs (Intel Xeon).", "HSE06 single point, 4 runs (cell with vacuum): from 2.2 min (24 atoms, 4 k-points) to 33 min (48 atoms, 6 k-points) on 16 vCPUs (AMD EPYC), summing to 85 min.", "Together these used 35 vCPU-hours.", "These runs were for 6 cuts of its faces together."]}}